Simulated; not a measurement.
{"series": "Ions by the loss of F from ReOₙF3, in the gas", "what_changes": "the number of O ligands, n", "about": "These values are gathered from the members' own records, and the series may have further members that aren't given here. A pair of members is compared in the methods that have both. The methods disagree on it if two put it in opposite orders, each by more than any stated margin, and it's otherwise too close to tell if one is within that margin. Signs are counted likewise. A percentage is null where the mean size is within the margin. Agreement between methods doesn't show that they're right.", "quantities": [{"quantity": "the threshold at 0 K of dissociative attachment, with the electron on what is lost, in eV", "methods_and_checks": ["A threshold is the least energy that an electron has to bring for the parts at rest, with no barrier or resonance calculated, and a negative one means that the step gives out energy. Single points in PySCF, in a triple-zeta basis with diffuse functions (quadruple zeta for CCSD(T)), on ωB97X-D3(BJ) structures, with a shared spin–orbit shift and, unless the value is vertical, zero-point energy. A member may never have been made. Each ion has the lowest form that any start reached. Other isomers weren't searched for, and may lie lower. Thresholds of attachment aren't checked against measurements."], "members": [{"member": "e⁻ + ReF3 → ReF2 + F⁻", "ωB97M-V": 1.49, "PBE0-D3(BJ)": 1.31, "r²SCAN-D4": 1.61, "B2GP-PLYP-D3(BJ)": 1.35, "CCSD(T)": 1.15}, {"member": "e⁻ + ReOF3 → ReOF2 + F⁻", "ωB97M-V": 0.7, "PBE0-D3(BJ)": 0.89, "r²SCAN-D4": 1.06, "B2GP-PLYP-D3(BJ)": 0.68, "CCSD(T)": 0.64}, {"member": "e⁻ + ReO2F3 → ReO2F2 + F⁻", "ωB97M-V": 0.65, "PBE0-D3(BJ)": 0.83, "r²SCAN-D4": 1.15, "B2GP-PLYP-D3(BJ)": 0.9, "CCSD(T)": 0.79}], "agreement": {"margin": 0.05, "all methods": {"on_each_member's_sign": {"agree": 3, "disagree": 0}, "on_each_pair's_order": {"agree": 2, "disagree": 1}}, "PBE0-D3(BJ) against ωB97M-V": {"on_each_member's_sign": {"agree": 3, "disagree": 0}, "on_each_pair's_order": {"agree": 2, "disagree": 0, "too_close_to_tell": 1}, "mean_difference": 0.0633, "mean_absolute_difference_as_percent_of_the_mean_size": 19.4, "mean_absolute_difference_in_changes_between_members_as_percent_of_their_mean_size": 44.0}, "r²SCAN-D4 against ωB97M-V": {"on_each_member's_sign": {"agree": 3, "disagree": 0}, "on_each_pair's_order": {"agree": 2, "disagree": 0, "too_close_to_tell": 1}, "mean_difference": 0.327, "mean_absolute_difference_as_percent_of_the_mean_size": 34.5, "mean_absolute_difference_in_changes_between_members_as_percent_of_their_mean_size": 45.2}, "B2GP-PLYP-D3(BJ) against ωB97M-V": {"on_each_member's_sign": {"agree": 3, "disagree": 0}, "on_each_pair's_order": {"agree": 2, "disagree": 0, "too_close_to_tell": 1}, "mean_difference": 0.03, "mean_absolute_difference_as_percent_of_the_mean_size": 14.4, "mean_absolute_difference_in_changes_between_members_as_percent_of_their_mean_size": 46.4}, "CCSD(T) against ωB97M-V": {"on_each_member's_sign": {"agree": 3, "disagree": 0}, "on_each_pair's_order": {"agree": 2, "disagree": 0, "too_close_to_tell": 1}, "mean_difference": -0.0867, "mean_absolute_difference_as_percent_of_the_mean_size": 19.0, "mean_absolute_difference_in_changes_between_members_as_percent_of_their_mean_size": 57.1}}}, {"quantity": "the threshold at 0 K of dissociative ionisation, in eV", "methods_and_checks": ["A threshold is the least energy that an electron has to bring for the parts at rest, with no barrier or resonance calculated, and a negative one means that the step gives out energy. Single points in PySCF, in a triple-zeta basis with diffuse functions (quadruple zeta for CCSD(T)), on ωB97X-D3(BJ) structures, with a shared spin–orbit shift and, unless the value is vertical, zero-point energy. A member may never have been made. Each ion has the lowest form that any start reached. Other isomers weren't searched for, and may lie lower. The check that follows covers only the members that are marked as within it. On 16 measured thresholds of dissociative ionisation (of halomethanes, three hydrides and three carbonyls), ωB97M-V is off by a mean of 0.25 eV (2.1%), which passes the limit of 3% that was set beforehand, as do its trends."], "members": [{"member": "e⁻ + ReF3 → ReF2⁺ + F + 2 e⁻", "ωB97M-V": 13.91, "PBE0-D3(BJ)": 13.64, "r²SCAN-D4": 13.86, "B2GP-PLYP-D3(BJ)": 13.83, "CCSD(T)": 13.75}, {"member": "e⁻ + ReOF3 → ReOF2⁺ + F + 2 e⁻", "note": "The methods disagree on the spin of ReOF2⁺: the singlet is lower in B2GP-PLYP-D3(BJ), by up to 0.04 eV. The relaxed ReOF2⁺ is taken as the triplet in every method.", "ωB97M-V": 13.74, "PBE0-D3(BJ)": 13.63, "r²SCAN-D4": 13.78, "B2GP-PLYP-D3(BJ)": 13.75, "CCSD(T)": 13.62}, {"member": "e⁻ + ReO2F3 → ReO2F2⁺ + F + 2 e⁻", "ωB97M-V": 13.45, "PBE0-D3(BJ)": 13.36, "r²SCAN-D4": 13.53, "B2GP-PLYP-D3(BJ)": 13.29, "CCSD(T)": 13.39}], "agreement": {"margin": 0.05, "all methods": {"on_each_member's_sign": {"agree": 3, "disagree": 0}, "on_each_pair's_order": {"agree": 2, "disagree": 0, "too_close_to_tell": 1}}, "PBE0-D3(BJ) against ωB97M-V": {"on_each_member's_sign": {"agree": 3, "disagree": 0}, "on_each_pair's_order": {"agree": 2, "disagree": 0, "too_close_to_tell": 1}, "mean_difference": -0.157, "mean_absolute_difference_as_percent_of_the_mean_size": 1.1, "mean_absolute_difference_in_changes_between_members_as_percent_of_their_mean_size": 39.1}, "r²SCAN-D4 against ωB97M-V": {"on_each_member's_sign": {"agree": 3, "disagree": 0}, "on_each_pair's_order": {"agree": 3, "disagree": 0}, "mean_difference": 0.0233, "mean_absolute_difference_as_percent_of_the_mean_size": 0.4, "mean_absolute_difference_in_changes_between_members_as_percent_of_their_mean_size": 28.3}, "B2GP-PLYP-D3(BJ) against ωB97M-V": {"on_each_member's_sign": {"agree": 3, "disagree": 0}, "on_each_pair's_order": {"agree": 3, "disagree": 0}, "mean_difference": -0.0767, "mean_absolute_difference_as_percent_of_the_mean_size": 0.6, "mean_absolute_difference_in_changes_between_members_as_percent_of_their_mean_size": 37.0}, "CCSD(T) against ωB97M-V": {"on_each_member's_sign": {"agree": 3, "disagree": 0}, "on_each_pair's_order": {"agree": 3, "disagree": 0}, "mean_difference": -0.113, "mean_absolute_difference_as_percent_of_the_mean_size": 0.8, "mean_absolute_difference_in_changes_between_members_as_percent_of_their_mean_size": 21.7}}}, {"quantity": "the threshold at 0 K of dissociative attachment, with the electron on what remains, in eV", "methods_and_checks": ["A threshold is the least energy that an electron has to bring for the parts at rest, with no barrier or resonance calculated, and a negative one means that the step gives out energy. Single points in PySCF, in a triple-zeta basis with diffuse functions (quadruple zeta for CCSD(T)), on ωB97X-D3(BJ) structures, with a shared spin–orbit shift and, unless the value is vertical, zero-point energy. A member may never have been made. Each ion has the lowest form that any start reached. Other isomers weren't searched for, and may lie lower. Thresholds of attachment aren't checked against measurements."], "members": [{"member": "e⁻ + ReF3 → ReF2⁻ + F", "ωB97M-V": 2.73, "PBE0-D3(BJ)": 2.81, "r²SCAN-D4": 3.27, "B2GP-PLYP-D3(BJ)": 2.75, "CCSD(T)": 2.57}, {"member": "e⁻ + ReOF3 → ReOF2⁻ + F", "note": "The methods disagree on the spin of ReOF2⁻: the singlet is lower in B2GP-PLYP-D3(BJ), by up to 0.06 eV. The relaxed ReOF2⁻ is taken as the triplet in every method.", "ωB97M-V": 2.36, "PBE0-D3(BJ)": 2.49, "r²SCAN-D4": 2.8, "B2GP-PLYP-D3(BJ)": 2.49, "CCSD(T)": 2.32}, {"member": "e⁻ + ReO2F3 → ReO2F2⁻ + F", "ωB97M-V": 1.24, "PBE0-D3(BJ)": 1.5, "r²SCAN-D4": 1.99, "B2GP-PLYP-D3(BJ)": 1.64, "CCSD(T)": 1.38}], "agreement": {"margin": 0.05, "all methods": {"on_each_member's_sign": {"agree": 3, "disagree": 0}, "on_each_pair's_order": {"agree": 3, "disagree": 0}}, "PBE0-D3(BJ) against ωB97M-V": {"on_each_member's_sign": {"agree": 3, "disagree": 0}, "on_each_pair's_order": {"agree": 3, "disagree": 0}, "mean_difference": 0.157, "mean_absolute_difference_as_percent_of_the_mean_size": 7.4, "mean_absolute_difference_in_changes_between_members_as_percent_of_their_mean_size": 12.1}, "r²SCAN-D4 against ωB97M-V": {"on_each_member's_sign": {"agree": 3, "disagree": 0}, "on_each_pair's_order": {"agree": 3, "disagree": 0}, "mean_difference": 0.577, "mean_absolute_difference_as_percent_of_the_mean_size": 27.3, "mean_absolute_difference_in_changes_between_members_as_percent_of_their_mean_size": 20.8}, "B2GP-PLYP-D3(BJ) against ωB97M-V": {"on_each_member's_sign": {"agree": 3, "disagree": 0}, "on_each_pair's_order": {"agree": 3, "disagree": 0}, "mean_difference": 0.183, "mean_absolute_difference_as_percent_of_the_mean_size": 8.7, "mean_absolute_difference_in_changes_between_members_as_percent_of_their_mean_size": 25.5}, "CCSD(T) against ωB97M-V": {"on_each_member's_sign": {"agree": 3, "disagree": 0}, "on_each_pair's_order": {"agree": 3, "disagree": 0}, "mean_difference": -0.02, "mean_absolute_difference_as_percent_of_the_mean_size": 5.4, "mean_absolute_difference_in_changes_between_members_as_percent_of_their_mean_size": 20.1}}}]}